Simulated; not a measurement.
{"formula": "Ce3Rh2Ge2", "space_group": "Pbcm", "property": "magnetic ground state among collinear orders", "method": {"name": "r²SCAN", "program": "dft", "known_error": "On compounds of Ce, Yb and the actinides in our tests, it told rightly whether a magnet has a net moment or is an antiferromagnet in 29 of 41, and gave moments to 30 of 43 that have no magnetic order. Its competing phases and elements may have used any of our builds. Put on one zero, their energies agreed within 0.13 meV per atom in nine of ten, but about one magnetic run in fifty ended in another state."}, "notes": ["The moments are spins alone, and a site's is that within a sphere whose radius is about 0.4 of its atom's shortest bond.", "A label such as Ce1 counts that element's sites, in the structure's order.", "r²SCAN leaves the 4f electron of trivalent Ce at the Fermi level, which can make an insulator a metal. A partly filled 4f shell has several states in r²SCAN, and a calculation can end in one that is up to 0.1 eV per atom above the lowest.", "r²SCAN can give a metal moments that are too large, or that the real one lacks, and can choose the wrong order.", "The moment on Ce is the spin alone, without the orbital moment, which opposes the spin and is usually larger."], "caution": "Some of these results are doubtful; see the notes after them.", "values": {"magnetic_order": "antiferromagnetic", "kind_of_order_is_decided_in_this_method": false, "net_moment_μB_per_formula_unit": 0.0, "site_moments_μB": {"Ce1": [0.88, -0.88], "Ce2": [0.86, -0.86]}, "list_of_orders": [{"order": "parallel spins with another filling of the orbitals", "energy_meV_per_magnetic_atom": -6.1}, {"order": "the ground state's order (spins opposed in none of the Ce2–Ce2 pairs at 3.50 Å, none at 3.53 Å and all of the Ce1–Ce2 pairs at 3.59 Å)", "energy_meV_per_magnetic_atom": -2.7}, {"order": "spins opposed in all of the Ce2–Ce2 pairs at 3.50 Å, all at 3.53 Å and all of the Ce1–Ce2 pairs at 3.59 Å", "energy_meV_per_magnetic_atom": -1.9}, {"order": "parallel spins", "energy_meV_per_magnetic_atom": 0}]}, "structure": {"cell": {"a": 5.594, "b": 8.173, "c": 13.426}, "sites": [["Ce", "4d", 0.1466, 0.2416, 0.25], ["Ce", "8e", 0.3422, 0.6028, 0.0957], ["Rh", "8e", 0.1139, 0.5429, 0.5927], ["Ge", "4c", 0.1672, 0.25, 0], ["Ge", "4d", 0.3538, 0.8902, 0.25]], "relaxed_in": "r²SCAN", "starting_structure": "a calculated one from the Materials Project"}, "ground_state": {"method": "r²SCAN", "program": "dft", "energy_above_hull_meV_per_atom": 0}, "notes_on_the_results": {"notes": ["By their coarse meshes of k-points, the list's energies can be several meV off.", "The magnetic order is undecided, since the lowest states are too close to rank with confidence. One of them has a net moment of 1.8 μB per formula unit, and the values are for another. Spins are parallel out to 3.54 Å, and opposed in all of the Ce1–Ce2 pairs at 3.61 Å and in none at 3.71 Å.", "This is the lowest state found from 64 collinear starts. The list's distances and energies, per Ce, are from rougher runs with fewer k-points, on the structure relaxed from parallel spins. With the two compared states relaxed and with the full k-points, this state lies 5.1 meV per Ce below the state that is the list's zero. The list leaves out further states, from −1.2 up."]}}